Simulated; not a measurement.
{"formula": "TiS2I2", "space_group": "C2/m", "property": "band gap", "method": {"name": "HSE06, without phonons or spin–orbit coupling, but for the values that name the coupling", "program": "dft", "known_error": "We have no test on such crystals, and in our tests on other compounds of early transition metals HSE06 was usually wider than the measured gap, mostly an edge of absorption, by 0.4 to 1.0 eV."}, "notes": ["HSE06's band edges were sought on its k-mesh, at points where the ground state's bands lie at or near their edges, and where its own levels pointed to a narrower gap. So a place that symmetry doesn't fix is usually taken from those bands, and is only rough.", "The change that spin–orbit coupling makes to the gap is from HSE06 made self-consistent with it.", "Coordinates of k are in the reciprocal axes of the conventional cell."], "structure": {"cell": {"a": 7.108, "b": 11.816, "c": 7.342, "beta": 110.61}, "sites": [["Ti", "4g", 0, 0.1328, 0], ["S", "4i", 0.1159, 0, 0.2809], ["S", "4i", 0.2832, 0, 0.1065], ["I", "8j", 0.2564, 0.2991, 0.2394]], "relaxed_in": "r²SCAN+rVV10", "starting_structure": "a calculated one, made by putting other elements into a structure from the Materials Project or the Crystallography Open Database and relaxing it with the learned potential PET-OMat"}, "values": {"band_gap_eV": 1.6, "gap_type": "indirect", "valence_top_at": "zone-boundary point k = (0, 1, 0)", "conduction_bottom_at": "near k = (0.43, 0, −0.6)", "least_direct_gap_eV": 1.71, "least_direct_gap_at": "near k = (0.16, 0.97, −0.14)", "band_gap_with_spin_orbit_eV": 1.3, "least_direct_gap_with_spin_orbit_eV": 1.42}, "ground_state": {"method": "r²SCAN+rVV10", "program": "dft", "energy_above_hull_meV_per_atom": 34, "band_gap_eV": 0.91, "band_gap_with_spin_orbit_eV": 0.67, "magnetic_order": "none"}, "run_times": {"this_property": ["HSE06 single point with band energies, 2 runs (10 atoms): 22 s (18 k-points, bands at 4 k-points) and 31 s (63 k-points, bands at 9 k-points) on 16 vCPUs (Intel Xeon).", "HSE06+SOC single point with band energies (10 atoms, 18 k-points, bands at 4 k-points): 2.8 min on 16 vCPUs (Intel Xeon).", "Together these used 58 vCPU-minutes."]}}